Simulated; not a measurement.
{"formula": "CaAu4Zn2Sn", "space_group": "R-3m", "property": "electric field gradients and quadrupole couplings", "method": {"name": "r²SCAN", "program": "dft", "known_error": "These runs use's own PAW data, which differ from the ground state's."}, "notes": ["The gradients are for atoms at rest. Vzz is the tensor's principal value of largest size. A coupling is the size of eQVzz/h, for the isotope's tabulated quadrupole moment Q (Stone, IAEA, INDC(NDS)-0833, 2021). A site's number counts its element's sites in the structure's order.", "Spin–orbit coupling is left out, which can move the gradients at and beside Au and Sn. In our tests it moved some heavy elements' by next to nothing, and Bi's in Bi₂Se₃ by over half."], "caution": "Some of these results are doubtful; see the notes after them.", "values": {"sites": {"Ca": {"Vzz_1e21_V_per_m2": -0.25, "asymmetry": 0.0, "isotope": "43Ca", "quadrupole_coupling_size_MHz": 0.245, "highest_NQR_line_MHz": 0.053}, "Au1": {"Vzz_1e21_V_per_m2": 4.23, "asymmetry": 0.0, "Vzz_axis": "along c", "isotope": "197Au", "quadrupole_coupling_size_MHz": 56.0, "highest_NQR_line_MHz": 28.0}, "Au2": {"Vzz_1e21_V_per_m2": 8.15, "asymmetry": 0.0, "Vzz_axis": "along c", "isotope": "197Au", "quadrupole_coupling_size_MHz": 108, "highest_NQR_line_MHz": 53.9}, "Zn": {"Vzz_1e21_V_per_m2": 7.28, "asymmetry": 0.0, "isotope": "67Zn", "quadrupole_coupling_size_MHz": 21.5, "highest_NQR_line_MHz": 6.45}, "Sn": {"Vzz_1e21_V_per_m2": 2.71, "asymmetry": 0.0}}}, "structure": {"cell": {"a": 4.368, "c": 29.508}, "sites": [["Ca", "3a", 0, 0, 0], ["Au", "6c", 0, 0, 0.1158], ["Au", "6c", 0, 0, 0.3953], ["Zn", "6c", 0, 0, 0.2554], ["Sn", "3b", 0, 0, 0.5]], "relaxed_in": "r²SCAN", "starting_structure": "a calculated one from the Alexandria database"}, "ground_state": {"method": "r²SCAN", "program": "dft", "energy_above_hull_meV_per_atom": 93, "magnetic_order": "none"}, "notes_on_the_results": {"notes": ["By Löwdin's projections in the DFT code, Au1's d orbitals hold 9.73 electrons, and dxy + dx²−y² − (dxz + dyz)/2 − dz² is −0.01, with z along the axis of Vzz; Au2's d orbitals hold 9.74 electrons, and dxy + dx²−y² − (dxz + dyz)/2 − dz² is −0.01, with z along the axis of Vzz. These counts move charge from anions to cations, so they compare only between sites with like neighbours, and to about 0.03 electron. A positive imbalance makes Vzz more positive, but uneven p orbitals, which aren't counted, often outweigh it.", "The gradient at Au1 and Au2 is less sure than the known error says. Those of linear gold(I) were 11 to 38% too small, and those of square-planar gold(III) up to 1.9 mm/s off, most of all where the measured one is near zero.", "At Ca, Zn and Sn, a coarser mesh of k-points may change the gradient by up to a quarter, or by 0.04 × 10²¹ V/m² where it is small."]}, "run_times": {"this_property": ["r²SCAN single point with electric field gradients (8 atoms, 2,700 k-points): 77 s on 4 vCPUs (Intel Xeon).", "r²SCAN single point with electric field gradients on a coarser k-mesh as a check (8 atoms, 1,350 k-points): 42 s on 4 vCPUs (Intel Xeon).", "r²SCAN single point (8 atoms, 722 k-points): 21 s on 4 vCPUs (AMD EPYC).", "Together these used 9.3 vCPU-minutes."]}}